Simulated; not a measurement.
{"series": "Ru(EtCp)(dmpd)* + H* → Ru(dmpd)* + EtCpH* (dmpd is 2,4-dimethylpentadienyl, C7H11) (EtCpH is 1-ethylcyclopentadiene, C7H10) (EtCp is ethylcyclopentadienyl, C7H9), on the clean faces of conductors", "what_changes": "the face", "about": "These values are gathered from the members' own records, and the series may have further members that aren't given here. A pair of members is compared in the methods that have both. The methods disagree on it if two put it in opposite orders, each by more than any stated margin, and it's otherwise too close to tell if one is within that margin. Signs are counted likewise. A percentage is null where the mean size is within the margin. Agreement between methods doesn't show that they're right.", "quantities": [{"quantity": "the reaction's energy, in eV", "methods_and_checks": ["Plane-wave PAW DFT. rev-vdW-DF2 made the structures and vibrations, from starts that learned potentials proposed, and r²SCAN+rVV10, optB88-vdW and RPBE are single points on those structures. optB88-vdW is close kin to rev-vdW-DF2, so their agreement shows little, and RPBE has no dispersion, so it binds large fragments too weakly. A star marks what is adsorbed. Each fragment is alone in its cell on a clean face, where a film that grows is crowded and rough. Energies are electronic, with no zero-point energy unless they say so. Against 9 binding energies of H, O and small molecules on Ru, Rh and Ir, derived from measurements, the mean absolute error was 0.33 eV (29% of the mean size) in rev-vdW-DF2, 0.49 (43%) in r²SCAN+rVV10, 0.33 (29%) in optB88-vdW and 0.29 (25%) in RPBE. In rev-vdW-DF2, all of them were too strong. RPBE's error is mostly that of NH₃ and two alkanes, which it binds too weakly or not at all. In rev-vdW-DF2, 7 differences between them of over 0.2 eV (0.61 on average) were 25% off, and 100% had the right sign. So rev-vdW-DF2 missed our pass mark (0.2 eV and 25%, with differences under 50% off and 85% right in sign). Trends between faces are barely tested. No measured case had a halogen, a precursor or a large ligand, or was on Mo or a compound. In all 26 whole reactions that were checked against tabulated enthalpies (of metal halides, carbonyls and RuO₄), all four methods put the way from the gaseous precursor to the film too far uphill, by a mean 1.6 to 1.9 eV a molecule (47% to 57% of the mean size). Their spread doesn't show this error, and how it's shared among the steps is unknown."], "members": [{"member": "Ru(0001)", "note": "Ru(EtCp)(dmpd)* is taken as it lands from the gas, with no full bond from its Ru to the slab. A form with one may be much lower, and may be the one in which it lands on another face. ", "rev-vdW-DF2": -1.75, "r²SCAN+rVV10": -1.93, "optB88-vdW": -1.64, "RPBE": -0.71}, {"member": "Ru(10-11)", "note": "Ru(EtCp)(dmpd)* is taken as it lands from the gas, with no full bond from its Ru to the slab. A form with one may be much lower, and may be the one in which it lands on another face.", "rev-vdW-DF2": -2.81, "r²SCAN+rVV10": -3.04, "optB88-vdW": -2.68, "RPBE": -1.86}, {"member": "Ru(10-15)", "r²SCAN+rVV10": -1.52, "optB88-vdW": -1.35, "RPBE": -1.11}]}, {"quantity": "the barrier, as the rise from the reactants to the highest of them, the top and the products, in eV", "methods_and_checks": ["Plane-wave PAW DFT. rev-vdW-DF2 made the structures and vibrations, from starts that learned potentials proposed, and r²SCAN+rVV10, optB88-vdW and RPBE are single points on those structures. optB88-vdW is close kin to rev-vdW-DF2, so their agreement shows little, and RPBE has no dispersion, so it binds large fragments too weakly. A star marks what is adsorbed. Each fragment is alone in its cell on a clean face, where a film that grows is crowded and rough. Energies are electronic, with no zero-point energy unless they say so. Against 15 barriers of small molecules on Ru, Rh, Ir and NiAl, derived from measurements (three are those of functionals that match molecular beams, one of them RPBE), the mean absolute error was 0.41 eV (46% of the mean size) in rev-vdW-DF2, 0.50 (55%) in r²SCAN+rVV10, 0.35 (39%) in optB88-vdW and 0.16 (18%) in RPBE. On average rev-vdW-DF2 put the 7 from the gas 0.56 eV (77%) too low, the 5 splittings on the surface 0.29 eV (31%) too low and the 3 recombinations 0.28 eV (22%) too high. In rev-vdW-DF2, 29 differences between them of over 0.2 eV (0.87 on average) were 58% off, and 86% had the right sign. So rev-vdW-DF2 missed our pass mark (0.2 eV and 25%, with differences under 50% off and 85% right in sign). RPBE met it. Trends between faces are barely tested. No measured case had a halogen, a precursor or a large ligand, or was on Mo or a silicide. In all 26 whole reactions that were checked against tabulated enthalpies (of metal halides, carbonyls and RuO₄), all four methods put the way from the gaseous precursor to the film too far uphill, by a mean 1.6 to 1.9 eV a molecule (47% to 57% of the mean size). Their spread doesn't show this error, and how it's shared among the steps is unknown."], "members": [{"member": "Ru(0001)", "note": "On the lowest proposed path DFT couldn't converge this step's saddle, so the barrier is only an estimate, which may be too high or too low. Ru(EtCp)(dmpd)* is taken as it lands from the gas, with no full bond from its Ru to the slab. A form with one may be much lower, and may be the one in which it lands on another face. ", "rev-vdW-DF2": 0.86, "r²SCAN+rVV10": 0.98, "optB88-vdW": 1.04, "RPBE": 1.42}, {"member": "Ru(10-11)", "note": "On the lowest proposed path DFT couldn't converge this step's saddle, so the barrier is only an estimate, which may be too high or too low. Ru(EtCp)(dmpd)* is taken as it lands from the gas, with no full bond from its Ru to the slab. A form with one may be much lower, and may be the one in which it lands on another face. ", "rev-vdW-DF2": 1.35, "r²SCAN+rVV10": 1.49, "optB88-vdW": 1.38, "RPBE": 1.74}, {"member": "Ru(10-15)", "note": "On the lowest proposed path DFT couldn't converge this step's saddle, so the barrier is only an estimate, which may be too high or too low. ", "r²SCAN+rVV10": 1.96, "optB88-vdW": 1.83, "RPBE": 2.04}]}]}